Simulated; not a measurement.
{"formula": "MgInSn", "space_group": "P2/m", "property": "optical response and colour of a metal", "method": {"name": "r²SCAN", "program": "dft", "known_error": "In our tests on 21 metals, its reflectance near 633 nm missed the measured one by 4 percentage points in the median, but by 19 to 28 in copper, TiN and AuAl₂, and in an earlier test by 38 in VN."}, "notes": ["The spectrum is that of independent particles, without local fields or spin–orbit coupling. The free electrons' damping isn't calculated, but taken as 0.1 eV. The transitions between bands are smeared by 0.1 eV, and their lifetimes, which would smooth peaks and dips, are left out.", "A reflectance is a flat surface's at normal incidence, and the colour is that of its mirror reflection in daylight. They and ε are means over polarisations. The film is free-standing and has that mean ε, and the sunlight is AM1.5G. The sphere is far smaller than the wavelength, and a value for a range is a mean over photon energy. The dip is the lowest clear local minimum from 390 to 750 nm, and its place is only rough.", "The lowest plasmon is taken as the first energy at which ε₁ rises through zero with an ε₂ under 2, or under 5 if that zero is sharp. The strongest peak of energy loss can lie far higher. Over 8 eV ε₁ often grazes zero, so the plasmon can be many eV wide, and another zero could have counted. Its energy hasn't been tested against measurement.", "The remaining notes are on the crystal's structure and ground state.", "r²SCAN puts grey tin, the reference for Sn, about 0.1 eV per atom too far below white tin, the metal (against the real difference in Mehl et al., arXiv:2010.07168). So a metal's formation energy can be about 0.1 eV too high for each Sn atom, as our fit to measured intermetallics also finds, with a wide scatter. That changes its energy above the hull only where elemental Sn is a competing phase."], "caution": "The crystal's structure or ground state is in some doubt; see the notes after the results.", "values": {"unscreened_plasma_energy_of_free_electrons_eV": 8.33, "least_unscreened_plasma_energy_over_polarisations_eV": 7.56, "polarisation_of_plasmon_and_onset": "in the direction in which the crystal conducts best", "lowest_plasmon_eV": 12.3, "interband_onset_eV": null, "reflectance_percent": {"450 nm": 77, "550 nm": 87, "633 nm": 88, "650 nm": 88}, "permittivity_at_633_nm": {"ε1": -33, "ε2": 15}, "dip_in_reflectance": {"wavelength_nm": 420, "reflectance_percent": 76}, "interband_ε2": {"0.5 eV": 139, "0.75 eV": 81, "1 eV": 61, "1.25 eV": 36, "1.5 eV": 28, "2 eV": 13, "3 eV": 9.8, "5 eV": 2.0}, "plasmonic_quality_−ε1/ε2_at_633_nm": 2.2, "colour_CIELAB": {"L*": 94, "a*": -1, "b*": 6, "C*": 6}, "sunlight_absorbed_by_an_opaque_piece_percent": 13, "daylight_through_a_10_nm_film_percent": 19, "width_of_hyperbolic_range_eV": 0.0, "absorption_of_a_small_sphere_in_water_um2_per_um3": {"400 to 700 nm": 8.2, "700 to 1350 nm": 1.1}, "mean_interband_ε2_from_800_to_2500_nm": 62}, "structure": {"cell": {"a": 5.861, "b": 3.133, "c": 8.524, "beta": 109.95}, "sites": [["Mg", "2m", 0.1632, 0, 0.2954], ["In", "2n", 0.2512, 0.5, 0.9953], ["Sn", "2n", 0.3025, 0.5, 0.6281]], "relaxed_in": "r²SCAN", "starting_structure": "a calculated one from the Alexandria database"}, "ground_state": {"method": "r²SCAN", "program": "dft", "energy_above_hull_meV_per_atom": 99, "magnetic_order": "none"}, "notes_on_the_results": {"notes": ["The free electrons' plasma energy is 8.33 eV (8.7 along b, 8.7 along a and 7.6 perpendicular to the ab plane). The plasmon is given for light polarised in the direction in which the crystal conducts best. With the transitions between bands, the lowest plasmon lies at 12.30 eV, where that polarisation's ε₁ rises through zero and ε₂, with the free electrons' part, is 0.12.", "For light polarised in the direction in which the crystal conducts best, the ε₂ of the transitions between bands is already over 1 at 0.3 eV, the lowest energy that is looked at, so no onset is given. A clear window, in which it stays under 1 just above the plasmon, is looked for only where the plasmon lies under 5 eV.", "At 633 nm, depending on the polarisation, the reflectance runs from 84 to 92%, a contrast of 8 points.", "The absorption of a small sphere of it in water has no strong, clear peak between 0.5 and 5 eV, but rises to 99 μm² per μm³ by 5 eV. The sphere's plasmon needs ε₁ near −3.5 and a small ε₂.", "The remaining notes are on the crystal's structure and ground state.", "The crystal's relaxation began in space group P-1 with 6 atoms in the primitive cell, and ended within 0.03 Å of the higher symmetry of space group P2/m.", "Another structure of this formula, one from Alexandria in space group P-62m, lies 33 meV per atom below the crystal."]}, "run_times": {"this_property": ["r²SCAN single point with independent-particle optics (6 atoms, 448 k-points, 224-point k-mesh for the optics, 81 bands, k·p interpolation between the k-points): 43 s on 16 vCPUs (AMD EPYC)."]}}